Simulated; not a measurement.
{"formula": "Nb5Zn", "space_group": "P4/mmm", "property": "orbital make-up of the electronic states", "method": {"name": "r²SCAN, with Löwdin's projections of the states", "program": "our DFT code", "known_error": "In our tests on 61 crystals, our DFT code and VASP agreed within 0.05 eV on a centre and 1 point on a share nine times in ten, but another choice of orbitals often changes a share by 10 to 60% of itself, and typically moves a centre by 0.1 eV, or by 0.3 for an early metal's d and 0.7 for a metal's p."}, "notes": ["Our DFT code projects the states on free atoms' orbitals, made orthogonal by Löwdin's method, and our own script averages over energy, so counts and shares are approximate.", "A shell's centre is the mean energy of the middle 80% of its filled states, over all its element's atoms, and its marks are the means around their 10% and 90% points. Its count includes its share of the bonds, so a formally empty shell has one too.", "In our tests against measurement (in arXiv:1505.05245 and arXiv:2007.11150), r²SCAN put the d states of Zn and Cd 1.6 to 3.2 eV too high.", "Energies are from the Fermi level, and states are counted down to −17 eV. A shell may have gaps between its marks, so its centre is a mean and needn't be a level. Weight in a distant band can pull a mark far out, and the centre too.", "Densities of states are of both spins, and are converged to about 5%, except beside narrow peaks and in dips. Those at the Fermi level are averaged over about 0.1 eV, so beside a steep edge they take in its tail.", "The rest of the states lies in shells that aren't named, such as most elements' outer s, or in no orbital, as between the atoms. Most metals' empty p shells aren't projected on, so their neighbours' counts and shares take in part of that weight."], "values": {"filled_shells": {"Nb 4d": {"electrons_per_atom": 4.3, "centre_eV": -1.71, "lower_mark_eV": -3.5, "upper_mark_eV": -0.4}, "Zn 3d": {"electrons_per_atom": 9.9, "centre_eV": -7.14, "lower_mark_eV": -7.3, "upper_mark_eV": -7.0}}, "states_at_the_fermi_level_per_eV_per_atom": 0.95, "mean_states_per_eV_per_atom_in_ranges_from_the_fermi_level": {"−1.5 to 0 eV": 1.3, "−0.3 to 0 eV": 1.13, "0 to 0.3 eV": 0.78, "0 to 1.5 eV": 0.7}, "shares_at_the_fermi_level_percent": {"Nb 4d": 83, "the rest": 17}, "states_at_the_fermi_level_per_eV_per_atom_of_its_element": {"Nb 4d": 0.94, "Zn 3d": 0.027}}, "structure": {"cell": {"a": 3.359, "c": 9.214}, "sites": [["Nb", "1a", 0, 0, 0], ["Nb", "2g", 0, 0, 0.3434], ["Nb", "2h", 0.5, 0.5, 0.1763], ["Zn", "1d", 0.5, 0.5, 0.5]], "relaxed_in": "r²SCAN", "starting_structure": "a calculated one from the Alexandria database"}, "ground_state": {"method": "r²SCAN", "program": "our DFT code", "energy_above_hull_meV_per_atom": 31, "magnetic_order": "none"}, "notes_on_the_results": {"notes": ["Within 1.5 eV of the Fermi level the density of states, per eV and atom and averaged over about 0.1 eV, is highest (1.70) at −1.45 eV. It stays above half of that from −2.08 to +0.08 eV, which reaches beyond those 1.5 eV. Within 1.5 eV of the Fermi level it is lowest (0.58) at +0.60 eV."]}, "run_times": {"this_property": ["Our DFT code, r²SCAN single point with density of states (6 atoms, 484 k-points, 2,800-point k-mesh for the density of states): 32 s on 4 vCPUs (AMD EPYC)."]}}